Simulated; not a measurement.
{"formula": "Y3IrAgAuIn3", "space_group": "P-6", "property": "Mössbauer parameters", "of": {"nucleus": "197Au"}, "method": {"name": "r²SCAN", "program": "dft", "known_error": "Those of linear gold(I) were 11 to 38% too small, and those of square-planar gold(III) up to 1.9 mm/s off, most of all where the measured one is near zero."}, "notes": ["Spin–orbit coupling is left out, which can move the gradients at and beside Ir, Au and In. In our tests it moved some heavy elements' by next to nothing, and Bi's in Bi₂Se₃ by over half.", "The line was fitted to shifts from −1.47 to +2.45 mm/s, so one outside that range may be further off."], "structure": {"cell": {"a": 7.832, "c": 3.781}, "sites": [["Y", "3j", 0.3121, 0.0647, 0], ["Ir", "1b", 0, 0, 0.5], ["Ag", "1c", "1/3", "2/3", 0], ["Au", "1f", "2/3", "1/3", 0.5], ["In", "3k", 0.0654, 0.6663, 0.5]], "relaxed_in": "r²SCAN", "starting_structure": "a calculated one from the Open Quantum Materials Database"}, "values": {"sites": {"Au": {"isomer_shift_mm_per_s": null, "quadrupole_splitting_mm_per_s": 3.41, "Vzz_1e21_V_per_m2": 32.1, "asymmetry": 0, "Vzz_axis": "along c"}}}, "ground_state": {"method": "r²SCAN", "program": "dft", "energy_above_hull_meV_per_atom": 0, "magnetic_order": "none"}, "notes_on_the_results": {"notes": ["The parameters are for atoms at rest. Velocities are for the γ ray of 77.3 keV. The splitting has the sign of eQVzz, for the ground level's tabulated quadrupole moment Q of +547 mb (Stone, IAEA, INDC(NDS)-0833, 2021).", "At Au the isomer shift comes out as +4.90 mm/s.", "By Löwdin's projections in the DFT code, Au's d orbitals hold 9.61 electrons, and dxy + dx²−y² − (dxz + dyz)/2 − dz² is −0.03, with z along the axis of Vzz. These counts move charge from anions to cations, so they compare only between sites with like neighbours, and to about 0.03 electron. A positive imbalance makes Vzz more positive, but uneven p orbitals, which aren't counted, often outweigh it.", "The isomer shift is against a source in Pt, from the density at the nucleus by a straight line that is fitted to the measured shifts of 12 sites. It misses those by nearly a fifth of their range, so the shift isn't given as a value."]}, "run_times": {"this_property": ["r²SCAN single point with electric field gradients (9 atoms, 2,376 k-points): 4.3 min on 4 vCPUs (Intel Xeon).", "r²SCAN single point with electric field gradients on a coarser k-mesh as a check (9 atoms, 1,088 k-points): 76 s on 4 vCPUs (Intel Xeon).", "r²SCAN single point (9 atoms, 637 k-points): 44 s on 4 vCPUs (AMD EPYC).", "Together these used 25 vCPU-minutes."]}}